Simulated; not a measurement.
{"formula": "YbMo6Se8", "space_group": "R-3", "property": "magnetic ground state among collinear orders", "method": {"name": "r²SCAN", "program": "dft", "known_error": "On compounds of Ce, Yb and the actinides in our tests, it told rightly whether a magnet has a net moment or is an antiferromagnet in 29 of 41, and gave moments to 30 of 43 that have no magnetic order."}, "notes": ["The moments are spins alone, and a site's is that within a sphere whose radius is about 0.4 of its atom's shortest bond.", "The values with spin–orbit coupling rest on a further run, with no atom moved and the spins started along c. All the others leave it out.", "r²SCAN binds trivalent Yb too weakly, by about 0.6 eV for each Yb atom beyond its usual error, and divalent YbCl₂ by 0.4, in our tests against measurement. It also puts Yb's filled 4f levels too high, which narrows the gap of a compound of divalent Yb or closes it."], "caution": "Some of these results are doubtful; see the notes after them.", "values": {"magnetic_order": "ferromagnetic", "kind_of_order_is_decided_in_this_method": false, "net_moment_μB_per_formula_unit": 0.43, "magnetisation_T": 0.016, "site_moments_μB": {"Yb": 0.27}, "spin_polarisation_at_fermi_level_percent": -35, "with_spin_orbit": {"sizes_of_spin_moments_μB": {"Yb": 0.19}, "net_spin_moment_μB_per_formula_unit": 0.18}, "without_it_on_the_same_k_points": {"sizes_of_spin_moments_μB": {"Yb": 0.26}, "net_spin_moment_μB_per_formula_unit": 0.33}, "list_of_orders": [{"order": "spins opposed in all of the Yb–Yb pairs at 6.79 Å", "energy_meV_per_magnetic_atom": -0.1}, {"order": "parallel spins", "energy_meV_per_magnetic_atom": 0}, {"order": "spins opposed in 1/3 of the Yb–Yb pairs at 6.79 Å", "energy_meV_per_magnetic_atom": 0.2}, {"order": "spins opposed in 2/3 of the Yb–Yb pairs at 6.79 Å", "energy_meV_per_magnetic_atom": 1.1}]}, "structure": {"cell": {"a": 9.55, "c": 11.864}, "sites": [["Yb", "3a", 0, 0, 0], ["Mo", "18f", 0.0167, 0.1684, 0.4065], ["Se", "6c", 0, 0, 0.2381], ["Se", "18f", 0.0021, 0.6266, 0.749]], "relaxed_in": "r²SCAN", "starting_structure": "a calculated one from the Materials Project"}, "ground_state": {"method": "r²SCAN", "program": "dft", "energy_above_hull_meV_per_atom": 0}, "notes_on_the_results": {"notes": ["By their coarse meshes of k-points, the list's energies can be several meV off.", "The polarisation is averaged over about 0.1 eV, and is negative since it favours the minority spin.", "The magnetic order is undecided, since the lowest states are too close to rank with confidence. One of them has opposed spins and no net moment, and the values are for another. DFT often gives a metal weak moments that the real one lacks, so this one's may not be real.", "This is the lowest state found from seven collinear starts. The list's distances and energies, per Yb, are from rougher runs with fewer k-points, on the structure relaxed from parallel spins. With the full k-points, and relaxed only where that promised a gain, the best other state lies 0.4 meV per Yb higher. The list leaves out the state without moments, which lies at +17.5.", "The ground state's Fermi level lies about 0.3 eV below a gap of about 1.2 eV, with 2 holes between them for every 15 atoms. It isn't a half-metal: the majority spin has a gap of 1.23 eV, but the Fermi level lies 0.25 eV below it."]}}